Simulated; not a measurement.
{"defect": "a vacancy of N", "place": "6.0 Å into the Al₀.₅Ga₀.₅N from interface 1, the Ga face, (0001), of GaN under Al₀.₅Ga₀.₅N", "stack": "Al₀.₅Ga₀.₅N on GaN(0001)", "series": ["the N vacancy in a stack of Al₀.₅Ga₀.₅N on GaN(0001), by its depth at interface 1, the Ga face, (0001), of GaN under Al₀.₅Ga₀.₅N"], "model": "The clean cell has 320 atoms and is 12.7 × 11.0 Å in the plane. It repeats 13 Å of GaN and 13 Å of Al₀.₅Ga₀.₅N, with no vacuum. The cell is a coherent (0001) superlattice of 13 Å of GaN and 13 Å of Al₀.₅Ga₀.₅N, with GaN's r²SCAN lattice constant in the plane (a = 3.184 Å). The Al₀.₅Ga₀.₅N is stretched by 1.3%. An alloy is ordered, so that each site's four neighbours have their sublattice's mean composition, and its band edges differ somewhat from a random one's. The stack has no carriers to screen its interfaces' polarisation charges, so each layer has a field, and there is no electron gas. It was built from the ideal lattices, and r²SCAN relaxed its atoms and its period.", "method": "Plane-wave PAW DFT in our DFT code, with waves that fade out about a cutoff of 510 eV and end at 561, the one k-point (¼, ¼, ¼) and 0.01 eV of Gaussian smearing. The meta-GGA r²SCAN and the screened hybrid HSE06 each relaxed all the atoms, at a fixed lattice. The learned potential PET-MAD, which knows no charge, relaxed 86 starts near this site and proposed 32 forms. Rough neutral single points, and then the relaxed states' orbitals, suggested which charges could be stable with the Fermi level between about -0.2 and 3.9 eV on HSE06's scale below. No charge past ±4 was tried, nor past ±2 in a cell that differs from the clean one only by an O atom or an added H. r²SCAN relaxed the likeliest forms, and some that were built by rule, with the charge +3, +2, +1, 0, −1, −2, −3 or −4. In each charge that it held, it also relaxed any new form among the lowest two that another learned potential found from those forms and 32 or more distortions. That search had two rounds, whose starts and forms are counted together, repeats included. The second had more and other distortions, and handed up to twice as many forms to r²SCAN. HSE06 relaxed the lowest of them and further starts, with the charge +3, +2, +1, 0, −1 or −2. Each charge's lowest state was then solved again, in every functional, with a free spin and a search for lower electronic states. A charge counts only if it stays at the defect. Its periodic images are removed by this study's own solution of Komsa and Pasquarello's model, with a Gaussian charge and a fitted dipole between layers of calculated permittivity, lined up at the far atoms. As a check, HSE06 relaxed each state again in a cell of twice the area, without that search. A layer's band edges are calculated apart, in the same functional on a k-mesh, and lined up by the potential at its inner atoms. They are the bulk material's, and lack a thin layer's confinement, though a monolayer's are those of the lone sheet. A crystal's have r²SCAN's shift from spin–orbit coupling, which nothing else has, and a glass's lie in the tails of its bands. No energy has vibrations or temperature.", "known_errors": "Against 10 measured levels of dangling bonds at Si and SiC under SiO₂, HSE06 was 0.58 eV off on average (28% of the gap). That failed our check, as it did no better between like cases than predicting no change. On Si its +1/0 levels were on average 0.31 eV too low (28%), and its 0/−1 levels 0.13 eV too high (12%). On SiC those of a C adatom over a second-layer C, which may not be the measured centre, were 2.01 eV too high (62%). Against 46 measured levels of main-group defects in bulk crystals, placed in the middle of such stacks' channels, HSE06 gave a value for 43, and was 0.13 eV off on average (7% of the gap). That missed our marks, but beat predicting no change between like cases. Against 24 measured levels of transition metals placed likewise, HSE06 was 0.18 eV off on average (13% of the gap). That passed our check. Against 7 measured valence offsets of heterojunctions, HSE06 was 0.12 eV off on average (23% of their size). That missed our marks, but beat predicting no change between like cases. HSE06's isotropic hyperfine couplings were a median of 22% from 9 measured ones. That missed our marks, but beat predicting no change between like cases. A 4×4 k-mesh moved r²SCAN's formation energies of seven defects by up to 0.03 eV (about 1%) in a stack on Si that is 12 Å wide, and a Si vacancy's by 0.18 eV (about 5%) in one of 11 Å. The search for forms had one round unless the method says two, and it can miss a lower one, above all in a glass. After one round, a harder search put some charge over 0.1 eV lower in r²SCAN in 18 of 70 random defects, by 0.55 eV on average (19% of those formation energies) and up to 1.3. After two, a third round did so in 8 of 50 others, by 0.47 eV on average (23% of those formation energies) and up to 1.0. A state with fewer than two unpaired electrons had our DFT code's light search for lower electronic states, and its standard one lowered none of 180 such states. In 139 defects, VASP's r²SCAN levels on the same structures differed by 0.02 eV on average (0.8% of the first layer's HSE06 gap).", "notes": ["At a level outside the gap of GaN, one of the two charges would in time give its carrier to those bands. It stays at the defect here, since this thin cell's gap is wider or its own atoms hold it."], "conventions": "Edges, levels and orbitals count from each functional's own valence edge of GaN, where that layer comes nearest to the defect. A formation energy has the Fermi level there, and exchanges atoms with N₂ molecules. Atoms keep their numbers in the clean stack. The near atoms' places count from the defect's centre, with z across the layers. Each is at its periodic image nearest that, so a bond may cross the cell's edge. An IAO charge is an atom's charge in our DFT code's intrinsic atomic orbitals. A distortion includes any shift of whole layers against each other, which so small a cell can exaggerate.", "the_site_in_the_clean_stack_in_HSE06": {"atoms": [{"atom": "N229", "bonds_angstrom": ["Al 1.895", "Al 1.902", "Ga 1.960", "Ga 1.960"], "bond_angles_degrees": [108.5, 108.5, 108.6, 110.3, 110.3, 110.6], "iao_charge": -0.96}], "distances_between_its_neighbours_angstrom": [3.12, 3.13, 3.13, 3.17, 3.17, 3.18]}, "band_edges_eV": {"HSE06": {"GaN": {"valence": 0.0, "conduction": 3.21}, "Al₀.₅Ga₀.₅N": {"valence": -0.23, "conduction": 3.92}}, "HISS": {"GaN": {"valence": 0.0, "conduction": 4.06}, "Al₀.₅Ga₀.₅N": {"valence": -0.26, "conduction": 4.8}}, "TASK": {"GaN": {"valence": 0.0, "conduction": 3.11}, "Al₀.₅Ga₀.₅N": {"valence": -0.23, "conduction": 3.94}}, "r²SCAN": {"GaN": {"valence": 0.0, "conduction": 2.36}, "Al₀.₅Ga₀.₅N": {"valence": -0.23, "conduction": 3.13}}, "G₀W₀ from HSE06, in the bulk crystal, on HSE06's scale, with no like correction to the defect's levels": {"known_error": "G₀W₀'s edges aren't shown to be better than the hybrids'. It has no vertex terms or vibrations, its gap of Si is 1.41 eV, or 26% over the 1.12 measured at room temperature, and a start from r²SCAN made seven crystals' gaps 6 to 15% narrower.", "GaN": {"valence": -0.8, "conduction": 3.11}, "Al₀.₅Ga₀.₅N": {"valence": -1.1, "conduction": 3.9}}}, "lowest held charges as the Fermi level rises through the gap of GaN": {"HSE06": ["+3", "+1"], "HISS": ["+3", "+1", "0"], "TASK": ["+3", "+1", "0"], "r²SCAN": ["+3", "+1"]}, "charge_transition_levels": [{"charges": "+3/+2", "eV": {"HSE06": 0.79, "HISS": 1.21, "TASK": 0.35, "r²SCAN": 0.2}, "against GaN": {"in the gap": ["HSE06", "HISS", "TASK", "r²SCAN"]}, "in_HSE06": {"both_charges_can_be_the_lowest": false, "mass_weighted_distortion_angstrom_root_u": 3.6, "note": "The two charges differ in their bonds, so the distortion and any relaxation energy include that rebonding, which may have a barrier.", "from the edges of GaN, eV": {"over_valence": 0.79, "under_conduction": 2.43}, "from the edges of Al₀.₅Ga₀.₅N, eV": {"over_valence": 1.02, "under_conduction": 3.13}, "at the fixed atoms of charge +3": {"vertical_level_eV": 1.8, "relaxation_energy_eV": 1.02}, "at the fixed atoms of charge +2": {"vertical_level_eV": -0.17, "relaxation_energy_eV": 0.96}, "eV in a cell of twice the area": 0.74}}, {"charges": "+3/+1", "eV": {"HSE06": 0.69, "HISS": 1.14, "TASK": 0.2, "r²SCAN": 0.14}, "against GaN": {"in the gap": ["HSE06", "HISS", "TASK", "r²SCAN"]}, "in_HSE06": {"both_charges_can_be_the_lowest": true, "mass_weighted_distortion_angstrom_root_u": 6.9, "note": "The two charges differ in their bonds, so the distortion and any relaxation energy include that rebonding, which may have a barrier.", "from the edges of GaN, eV": {"over_valence": 0.69, "under_conduction": 2.52}, "from the edges of Al₀.₅Ga₀.₅N, eV": {"over_valence": 0.92, "under_conduction": 3.23}, "eV in a cell of twice the area": 0.65}}, {"charges": "+2/+1", "eV": {"HSE06": 0.6, "HISS": 1.06, "TASK": 0.06, "r²SCAN": 0.07}, "against GaN": {"in the gap": ["HSE06", "HISS", "TASK", "r²SCAN"]}, "in_HSE06": {"both_charges_can_be_the_lowest": false, "mass_weighted_distortion_angstrom_root_u": 3.4, "from the edges of GaN, eV": {"over_valence": 0.6, "under_conduction": 2.61}, "from the edges of Al₀.₅Ga₀.₅N, eV": {"over_valence": 0.83, "under_conduction": 3.32}, "at the fixed atoms of charge +2": {"vertical_level_eV": 1.68, "relaxation_energy_eV": 1.08}, "eV in a cell of twice the area": 0.57}}, {"charges": "+1/0", "eV": {"HSE06": 3.37, "HISS": 3.88, "TASK": 2.96, "r²SCAN": 2.71}, "against GaN": {"over the conduction edge": ["HSE06", "r²SCAN"], "in the gap": ["HISS", "TASK"]}, "in_HSE06": {"both_charges_can_be_the_lowest": true, "mass_weighted_distortion_angstrom_root_u": 2.3, "from the edges of GaN, eV": {"over_valence": 3.37, "under_conduction": -0.16}, "from the edges of Al₀.₅Ga₀.₅N, eV": {"over_valence": 3.6, "under_conduction": 0.55}, "at the fixed atoms of charge +1": {"vertical_level_eV": 3.98, "relaxation_energy_eV": 0.61}, "at the fixed atoms of charge 0": {"vertical_level_eV": 2.63, "relaxation_energy_eV": 0.74}, "eV in a cell of twice the area": 3.35}}, {"charges": "0/−1", "eV": {"HSE06": 3.65, "HISS": 4.19, "TASK": 3.3, "r²SCAN": 3.11}, "against GaN": {"over the conduction edge": ["HSE06", "HISS", "TASK", "r²SCAN"]}, "in_HSE06": {"both_charges_can_be_the_lowest": true, "mass_weighted_distortion_angstrom_root_u": 3.4, "from the edges of GaN, eV": {"over_valence": 3.65, "under_conduction": -0.44}, "from the edges of Al₀.₅Ga₀.₅N, eV": {"over_valence": 3.89, "under_conduction": 0.26}, "at the fixed atoms of charge −1": {"vertical_level_eV": 2.86, "relaxation_energy_eV": 0.79}, "eV in a cell of twice the area": 3.66}}], "U = E(q+1) + E(q−1) − 2E(q), in eV, by q": {"+2": {"HSE06": -0.19, "HISS": -0.15, "TASK": -0.29, "r²SCAN": -0.12}, "+1": {"HSE06": 2.77, "HISS": 2.82, "TASK": 2.9, "r²SCAN": 2.64}, "0": {"HSE06": 0.28, "HISS": 0.31, "TASK": 0.35, "r²SCAN": 0.4}}, "charge_states": [{"charge": "+3", "formation_energy_eV": {"HSE06": 0.32, "HISS": -0.59, "r²SCAN": 2.23}, "in_HSE06": {"net_spin_moment_mu_B": 0, "atoms": [{"atom": "Al213", "bonds_angstrom": {"N193": 1.846, "N201": 1.851, "N207": 1.851, "N165": 2.169}, "bond_angles_degrees": [92.4, 96.2, 96.2, 118.5, 118.6, 120.6], "iao_charge": 1.1, "iao_charge_in_the_clean_stack": 1.08}, {"atom": "Al241", "bonds_angstrom": {"N257": 1.811, "N237": 1.819, "N233": 1.821}, "bond_angles_degrees": [116.8, 116.8, 123.6], "iao_charge": 1.12, "iao_charge_in_the_clean_stack": 1.08}, {"atom": "Ga249", "bonds_angstrom": {"N225": 1.871, "N238": 1.874, "N265": 1.874}, "bond_angles_degrees": [116.6, 117.0, 121.7], "iao_charge": 0.88, "iao_charge_in_the_clean_stack": 0.84}, {"atom": "Ga255", "bonds_angstrom": {"N227": 1.871, "N271": 1.875, "N236": 1.875}, "bond_angles_degrees": [116.7, 117.0, 121.6], "iao_charge": 0.89, "iao_charge_in_the_clean_stack": 0.84}], "distances_across_the_defect_angstrom": {"Ga249–Ga255": 3.88, "Al241–Ga249": 3.91, "Al241–Ga255": 3.91, "Al213–Ga249": 4.1, "Al213–Ga255": 4.1, "Al213–Al241": 4.13}, "new_bonds_angstrom": {"N165–Al213": 2.17}, "largest_move_of_a_host_atom_angstrom": {"within 5 Å": 0.78, "beyond": 0.05}, "localised_orbitals": [{"eV": 1.68, "spin": "both", "filling": 0.0, "share_on_the_near_atoms": 0.86, "largest_shares": {"Ga249": 0.18, "Ga255": 0.18, "Al241": 0.13, "Al213": 0.04}}, {"eV": 4.02, "spin": "both", "filling": 0.0, "share_on_the_near_atoms": 0.66, "largest_shares": {"Ga249": 0.2, "Ga255": 0.16, "N225": 0.05, "N227": 0.05}}, {"eV": 4.26, "spin": "both", "filling": 0.0, "share_on_the_near_atoms": 0.54, "largest_shares": {"Al241": 0.15, "Ga255": 0.09, "Ga249": 0.05, "N233": 0.04}}], "included_correction_for_periodic_images_eV": 0.83, "near_atoms_angstrom": {"Al241": [1.94, 1.12, 0.77], "Ga249": [-1.97, 1.1, 0.76], "Ga255": [-0.03, -2.26, 0.76], "Al213": [-0.04, -0.02, -2.67], "N257": [1.52, 0.88, 2.52], "N201": [-1.62, 0.92, -2.49], "N207": [-0.01, -1.86, -2.49], "N193": [1.56, 0.9, -2.57], "N237": [3.14, -0.04, 0.05], "N233": [1.54, 2.74, 0.05], "Al277": [-0.03, -0.01, 3.17], "N265": [-1.6, 0.92, 2.59], "N271": [0.0, -1.84, 2.59], "N227": [1.6, -2.76, -0.02], "N225": [-1.59, 2.76, -0.02], "N238": [-3.27, -0.05, 0.04], "N236": [-1.67, -2.81, 0.05], "N165": [-0.01, 0.0, -4.84]}}, "change of HSE06's formation energy in a cell of twice the area, eV": 0.09}, {"charge": "+2", "formation_energy_eV": {"HSE06": 1.1, "HISS": 0.62, "r²SCAN": 2.43}, "in_HSE06": {"net_spin_moment_mu_B": 1, "atoms": [{"atom": "Al213", "bonds_angstrom": {"N193": 1.839, "N201": 1.841, "N207": 1.841}, "bond_angles_degrees": [118.6, 118.7, 121.5], "iao_charge": 1.07, "iao_charge_in_the_clean_stack": 1.08}, {"atom": "Al241", "bonds_angstrom": {"N257": 1.832, "N237": 1.845, "N233": 1.846}, "bond_angles_degrees": [114.1, 114.1, 119.7], "iao_charge": 1.03, "iao_charge_in_the_clean_stack": 1.08}, {"atom": "Ga249", "bonds_angstrom": {"N265": 1.907, "N225": 1.909, "N238": 1.912}, "bond_angles_degrees": [113.0, 113.2, 116.8], "iao_charge": 0.75, "iao_charge_in_the_clean_stack": 0.84}, {"atom": "Ga255", "bonds_angstrom": {"N271": 1.907, "N227": 1.909, "N236": 1.912}, "bond_angles_degrees": [113.1, 113.2, 116.7], "iao_charge": 0.75, "iao_charge_in_the_clean_stack": 0.84}], "distances_across_the_defect_angstrom": {"Ga249–Ga255": 3.49, "Al241–Ga249": 3.55, "Al241–Ga255": 3.55, "Al213–Ga249": 3.68, "Al213–Ga255": 3.68, "Al213–Al241": 3.73}, "largest_move_of_a_host_atom_angstrom": {"within 5 Å": 0.49, "beyond": 0.03}, "hirshfeld_spins": {"Ga249": 0.17, "Ga255": 0.17, "Al241": 0.14, "Al213": 0.08}, "hyperfine_couplings_MHz": [{"atom": "Ga249", "isotope": "Ga-69", "isotropic": 119.1, "principal_values": [84.5, 84.7, 188.1]}, {"atom": "Ga255", "isotope": "Ga-69", "isotropic": 119.2, "principal_values": [84.7, 84.9, 187.9]}, {"atom": "Al241", "isotope": "Al-27", "isotropic": 24.1, "principal_values": [15.2, 15.3, 41.7]}, {"atom": "Al213", "isotope": "Al-27", "isotropic": -7.3, "principal_values": [-10.5, -10.4, -1.0]}], "localised_orbitals": [{"eV": -0.02, "spin": "up", "filling": 1.0, "share_on_the_near_atoms": 0.83, "largest_shares": {"Ga249": 0.16, "Ga255": 0.16, "Al241": 0.12, "Al213": 0.07}}, {"eV": 1.51, "spin": "down", "filling": 0.0, "share_on_the_near_atoms": 0.86, "largest_shares": {"Ga249": 0.18, "Ga255": 0.18, "Al241": 0.13, "Al213": 0.07}}, {"eV": 3.6, "spin": "up", "filling": 0.0, "share_on_the_near_atoms": 0.73, "largest_shares": {"Ga255": 0.22, "Ga249": 0.18, "N227": 0.06, "N225": 0.06}}, {"eV": 3.89, "spin": "up", "filling": 0.0, "share_on_the_near_atoms": 0.51, "largest_shares": {"Al241": 0.13, "Ga255": 0.07, "Ga249": 0.07, "Al213": 0.05}}], "included_correction_for_periodic_images_eV": 0.39, "near_atoms_angstrom": {"Ga249": [-1.78, 0.98, 0.7], "Ga255": [-0.04, -2.04, 0.7], "Al241": [1.77, 1.02, 0.72], "Al213": [-0.04, -0.02, -2.38], "N257": [1.53, 0.88, 2.53], "N201": [-1.62, 0.92, -2.47], "N207": [-0.01, -1.86, -2.47], "N193": [1.55, 0.89, -2.55], "N237": [3.12, -0.04, 0.05], "N233": [1.53, 2.73, 0.05], "N225": [-1.58, 2.75, -0.01], "N227": [1.59, -2.75, -0.01], "Al277": [-0.03, -0.02, 3.18], "N265": [-1.59, 0.92, 2.59], "N271": [0.0, -1.84, 2.59], "N238": [-3.25, -0.05, 0.05], "N236": [-1.67, -2.8, 0.05]}}, "change of HSE06's formation energy in a cell of twice the area, eV": 0.04}, {"charge": "+1", "formation_energy_eV": {"HSE06": 1.7, "HISS": 1.68, "r²SCAN": 2.5}, "in_HSE06": {"net_spin_moment_mu_B": 0, "atoms": [{"atom": "Al213", "bonds_angstrom": {"N201": 1.867, "N207": 1.867, "N193": 1.869}, "bond_angles_degrees": [113.4, 113.5, 117.0], "iao_charge": 0.97, "iao_charge_in_the_clean_stack": 1.08}, {"atom": "Al241", "bonds_angstrom": {"N257": 1.852, "N237": 1.868, "N233": 1.868}, "bond_angles_degrees": [111.5, 111.5, 116.7], "iao_charge": 0.97, "iao_charge_in_the_clean_stack": 1.08}, {"atom": "Ga249", "bonds_angstrom": {"N265": 1.95, "N238": 1.957, "N225": 1.957}, "bond_angles_degrees": [108.1, 108.3, 111.6], "iao_charge": 0.64, "iao_charge_in_the_clean_stack": 0.84}, {"atom": "Ga255", "bonds_angstrom": {"N271": 1.95, "N227": 1.957, "N236": 1.957}, "bond_angles_degrees": [108.1, 108.4, 111.5], "iao_charge": 0.64, "iao_charge_in_the_clean_stack": 0.84}], "distances_across_the_defect_angstrom": {"Ga249–Ga255": 3.14, "Al213–Ga249": 3.23, "Al213–Ga255": 3.23, "Al241–Ga249": 3.28, "Al241–Ga255": 3.28, "Al213–Al241": 3.36}, "largest_move_of_a_host_atom_angstrom": {"within 5 Å": 0.14, "beyond": 0.02}, "localised_orbitals": [{"eV": -0.11, "spin": "both", "filling": 1.0, "share_on_the_near_atoms": 0.7, "largest_shares": {"Ga249": 0.12, "Ga255": 0.12, "Al213": 0.08, "Al241": 0.08}}, {"eV": 3.83, "spin": "both", "filling": 0.0, "share_on_the_near_atoms": 0.68, "largest_shares": {"Ga255": 0.19, "Ga249": 0.15, "N225": 0.05, "N227": 0.05}}, {"eV": 4.04, "spin": "both", "filling": 0.0, "share_on_the_near_atoms": 0.58, "largest_shares": {"Al241": 0.12, "Al213": 0.09, "Ga249": 0.09, "Ga255": 0.08}}, {"eV": 4.39, "spin": "both", "filling": 0.0, "share_on_the_near_atoms": 0.58, "largest_shares": {"Al213": 0.14, "Al241": 0.12, "Ga249": 0.06, "Ga255": 0.05}}], "included_correction_for_periodic_images_eV": 0.1, "near_atoms_angstrom": {"Ga249": [-1.62, 0.88, 0.64], "Ga255": [-0.05, -1.84, 0.64], "Al213": [-0.05, -0.03, -2.03], "Al241": [1.66, 0.96, 0.68], "N193": [1.52, 0.88, -2.51], "N207": [-0.01, -1.85, -2.45], "N201": [-1.6, 0.91, -2.45], "N257": [1.52, 0.88, 2.53], "N237": [3.12, -0.04, 0.06], "N233": [1.53, 2.72, 0.06], "N225": [-1.57, 2.73, 0.0], "N227": [1.57, -2.73, 0.0], "N265": [-1.58, 0.91, 2.59], "N271": [0.0, -1.83, 2.59], "Al277": [-0.03, -0.02, 3.18], "N238": [-3.24, -0.05, 0.06], "N236": [-1.66, -2.79, 0.06]}}, "change of HSE06's formation energy in a cell of twice the area, eV": 0.01}, {"charge": "0", "formation_energy_eV": {"HSE06": 5.07, "HISS": 5.56, "r²SCAN": 5.21}, "in_HSE06": {"net_spin_moment_mu_B": 1, "atoms": [{"atom": "Al213", "bonds_angstrom": {"N193": 1.897, "N201": 1.901, "N207": 1.902}, "bond_angles_degrees": [109.2, 109.9, 113.7], "iao_charge": 0.92, "iao_charge_in_the_clean_stack": 1.08}, {"atom": "Al241", "bonds_angstrom": {"N257": 1.878, "N237": 1.907, "N233": 1.912}, "bond_angles_degrees": [107.4, 108.3, 112.6], "iao_charge": 0.91, "iao_charge_in_the_clean_stack": 1.08}, {"atom": "Ga249", "bonds_angstrom": {"N225": 1.976, "N265": 1.999, "N238": 2.01}, "bond_angles_degrees": [103.3, 108.3, 110.6], "iao_charge": 0.51, "iao_charge_in_the_clean_stack": 0.84}, {"atom": "Ga255", "bonds_angstrom": {"N227": 1.977, "N271": 1.995, "N236": 2.017}, "bond_angles_degrees": [102.9, 108.9, 110.2], "iao_charge": 0.51, "iao_charge_in_the_clean_stack": 0.84}], "distances_across_the_defect_angstrom": {"Al213–Ga249": 3.04, "Al213–Ga255": 3.06, "Al241–Ga255": 3.06, "Al241–Ga249": 3.1, "Al213–Al241": 3.11, "Ga249–Ga255": 3.2}, "largest_move_of_a_host_atom_angstrom": {"within 5 Å": 0.11, "beyond": 0.03}, "hirshfeld_spins": {"Ga249": 0.21, "Ga255": 0.21, "Al241": 0.07, "N227": 0.07}, "hyperfine_couplings_MHz": [{"atom": "Ga249", "isotope": "Ga-69", "isotropic": 1696.9, "principal_values": [1644.1, 1649.2, 1797.5]}, {"atom": "Ga255", "isotope": "Ga-69", "isotropic": 1627.9, "principal_values": [1576.5, 1582.1, 1725.2]}, {"atom": "N227", "isotope": "N-14", "isotropic": 32.5, "principal_values": [29.1, 29.2, 39.1]}, {"atom": "N225", "isotope": "N-14", "isotropic": 31.7, "principal_values": [28.4, 28.5, 38.1]}], "localised_orbitals": [{"eV": 0.16, "spin": "down", "filling": 1.0, "share_on_the_near_atoms": 0.79, "largest_shares": {"Al213": 0.12, "Ga255": 0.12, "Ga249": 0.12, "Al241": 0.11}}, {"eV": 2.92, "spin": "up", "filling": 1.0, "share_on_the_near_atoms": 0.84, "largest_shares": {"Ga249": 0.21, "Ga255": 0.2, "Al241": 0.07, "N227": 0.07}}, {"eV": 4.2, "spin": "down", "filling": 0.0, "share_on_the_near_atoms": 0.76, "largest_shares": {"Ga255": 0.18, "Ga249": 0.18, "Al241": 0.07, "N227": 0.06}}, {"eV": 4.41, "spin": "up", "filling": 0.0, "share_on_the_near_atoms": 0.54, "largest_shares": {"Al241": 0.1, "Al213": 0.09, "Ga249": 0.08, "Ga255": 0.08}}, {"eV": 4.48, "spin": "down", "filling": 0.0, "share_on_the_near_atoms": 0.42, "largest_shares": {"Al241": 0.07, "Ga249": 0.07, "Al213": 0.06, "Ga255": 0.05}}], "included_correction_for_periodic_images_eV": 0.0, "near_atoms_angstrom": {"Al213": [-0.05, -0.02, -1.87], "Al241": [1.55, 0.87, 0.64], "Ga255": [0.07, -1.81, 0.6], "Ga249": [-1.55, 0.95, 0.59], "N193": [1.51, 0.87, -2.49], "N207": [0.0, -1.83, -2.44], "N257": [1.51, 0.87, 2.52], "N201": [-1.6, 0.92, -2.45], "N233": [1.52, 2.7, 0.07], "N237": [3.12, -0.04, 0.07], "Al277": [-0.04, -0.02, 3.16], "N265": [-1.59, 0.92, 2.58], "N271": [0.0, -1.84, 2.6], "N236": [-1.62, -2.77, 0.08], "N238": [-3.23, -0.02, 0.07], "N225": [-1.63, 2.84, -0.01], "N227": [1.65, -2.83, -0.01]}}, "change of HSE06's formation energy in a cell of twice the area, eV": 0.0, "higher_forms_without_the_electronic_search": {"r²SCAN": [{"eV_higher": 0.06, "net_spin_moment_mu_B": 1}]}}, {"charge": "−1", "formation_energy_eV": {"HSE06": 8.72, "HISS": 9.75, "r²SCAN": 8.32}, "in_HSE06": {"net_spin_moment_mu_B": 0, "atoms": [{"atom": "Al213", "bonds_angstrom": {"N201": 1.915, "N193": 1.939, "N207": 1.955, "Ga249": 2.728}, "bond_angles_degrees": [77.1, 102.4, 110.0, 112.8, 125.2, 125.4], "iao_charge": 0.83, "iao_charge_in_the_clean_stack": 1.08}, {"atom": "Al241", "bonds_angstrom": {"N257": 1.897, "N237": 1.913, "N233": 1.998, "Ga255": 2.741}, "bond_angles_degrees": [93.3, 93.9, 102.0, 108.4, 110.3, 146.2], "iao_charge": 0.83, "iao_charge_in_the_clean_stack": 1.08}, {"atom": "Ga249", "bonds_angstrom": {"N225": 2.005, "N238": 2.028, "N265": 2.096, "Al213": 2.728}, "bond_angles_degrees": [98.3, 98.5, 99.6, 102.9, 110.9, 144.9], "iao_charge": 0.43, "iao_charge_in_the_clean_stack": 0.84}, {"atom": "Ga255", "bonds_angstrom": {"N227": 2.002, "N271": 2.02, "N236": 2.154, "Al241": 2.741}, "bond_angles_degrees": [97.6, 97.9, 99.5, 103.8, 111.0, 145.0], "iao_charge": 0.41, "iao_charge_in_the_clean_stack": 0.84}], "distances_across_the_defect_angstrom": {"Al213–Ga249": 2.73, "Al241–Ga255": 2.74, "Al213–Al241": 3.07, "Al213–Ga255": 3.08, "Al241–Ga249": 3.08, "Ga249–Ga255": 3.15}, "new_bonds_angstrom": {"Al213–Ga249": 2.73, "Al241–Ga255": 2.74}, "largest_move_of_a_host_atom_angstrom": {"within 5 Å": 0.31, "beyond": 0.07}, "localised_orbitals": [{"eV": 0.21, "spin": "both", "filling": 1.0, "share_on_the_near_atoms": 0.73, "largest_shares": {"Ga249": 0.1, "Ga255": 0.1, "Al213": 0.1, "Al241": 0.09}}, {"eV": 3.12, "spin": "both", "filling": 1.0, "share_on_the_near_atoms": 0.85, "largest_shares": {"Ga255": 0.19, "Ga249": 0.17, "Al241": 0.1, "Al213": 0.09}}, {"eV": 5.04, "spin": "both", "filling": 0.0, "share_on_the_near_atoms": 0.48, "largest_shares": {"Al213": 0.09, "Al241": 0.08, "Ga249": 0.07, "Ga255": 0.06}}, {"eV": 5.15, "spin": "both", "filling": 0.0, "share_on_the_near_atoms": 0.46, "largest_shares": {"Al241": 0.08, "Al213": 0.08, "Ga255": 0.07, "Ga249": 0.06}}], "included_correction_for_periodic_images_eV": 0.09, "near_atoms_angstrom": {"Al213": [-0.16, 0.08, -1.8], "Ga249": [-1.52, 0.91, 0.42], "Al241": [1.54, 0.71, 0.67], "Ga255": [0.23, -1.7, 0.69], "N207": [-0.01, -1.78, -2.4], "N193": [1.47, 0.87, -2.48], "N233": [1.5, 2.62, 0.1], "N265": [-1.55, 0.9, 2.51], "N257": [1.54, 0.86, 2.56], "N236": [-1.57, -2.73, 0.11], "Al277": [-0.02, -0.05, 3.15], "N237": [3.19, -0.06, 0.07], "N201": [-1.68, 0.97, -2.54], "N238": [-3.28, -0.03, 0.05], "N271": [0.02, -1.89, 2.68], "N225": [-1.64, 2.86, -0.02], "N227": [1.7, -2.88, 0.0]}}, "change of HSE06's formation energy in a cell of twice the area, eV": 0.0, "higher_forms_without_the_electronic_search": {"HSE06": [{"eV_higher": 0.06, "net_spin_moment_mu_B": 0, "new_bonds_angstrom": {"Al213–Al241": 2.77, "Ga249–Ga255": 2.66}}], "r²SCAN": [{"eV_higher": 0.13, "net_spin_moment_mu_B": 0, "new_bonds_angstrom": {"Al213–Al241": 2.78, "Ga249–Ga255": 2.64}}, {"eV_higher": 1.2, "net_spin_moment_mu_B": 0, "new_bonds_angstrom": {"Ga191–Al213": 2.53, "N207–Ga255": 1.96}, "broken_bonds_angstrom": {"Ga191–N207": 2.98}}]}}], "charges_tried_and_not_held": {"HSE06": {"−2": "an electron lay in the stack's own empty states, wholly or in part"}, "r²SCAN": {"−2": "an electron lay in the stack's own empty states, wholly or in part", "−3": "an electron lay in the stack's own empty states, wholly or in part", "−4": "an electron lay in the stack's own empty states, wholly or in part"}}, "agreement_of_the_functionals": {"formation_energies_of_one_sign": "4 of 5"}, "run_times": ["r²SCAN relaxation in our DFT code, 15 runs (319 to 320 atoms): 85 to 801 s each on 16 vCPUs (AMD EPYC, Intel Xeon, Intel Xeon Platinum 8375C, Intel Xeon Platinum 8488C).", "search of the defect's forms with the learned potential PET-MAD, 2 runs (319 atoms): 267 to 429 s each on 16 vCPUs (AMD EPYC).", "r²SCAN single point with a search for lower states in our DFT code, 6 runs (319 to 320 atoms): 108 to 275 s each on 32 vCPUs (AMD EPYC).", "r²SCAN rough single points on the proposed forms in our DFT code, 4 runs (319 atoms): 220 to 497 s each on 16 vCPUs (AMD EPYC, AMD EPYC 9755, Intel Xeon).", "r²SCAN relaxation in our DFT code, 15 runs (319 atoms): 169 to 917 s each on 32 vCPUs (AMD EPYC, Intel Xeon).", "relaxations with a learned potential, and not DFT, 10 runs (319 atoms): 6 to 15 s each on one shared H100.", "HSE06 relaxation in our DFT code, 8 runs (319 to 320 atoms): 239 to 1,270 s each on 32 vCPUs (AMD EPYC, AMD EPYC 9755, Intel Xeon).", "HSE06 single point with a search for lower states in our DFT code (320 atoms): 49 s on one H200.", "HSE06 single point with a search for lower states in our DFT code, 12 runs (319 atoms): 48 to 334 s each on one H100.", "HISS single point with a search for lower states in our DFT code, 5 runs (319 atoms): 62 to 85 s each on one H100.", "HISS single point with a search for lower states in our DFT code (320 atoms): 75 s on one H200.", "TASK single point with a search for lower states in our DFT code, 5 runs (319 atoms): 15 to 22 s each on one H100.", "TASK single point with a search for lower states in our DFT code (320 atoms): 121 s on 32 vCPUs (AMD EPYC).", "HSE06 relaxation in our DFT code (640 atoms): 41 s on one H200.", "HSE06 relaxation in our DFT code, 5 runs (639 atoms): 47 to 101 s each on one H100."]}